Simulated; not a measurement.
{"formula": "V6Ga5", "space_group": "P6_3/mmc", "property": "a calculation that gave no result", "of": {"calculation": "small strains"}, "method": {"name": "small strains, for the crystal as relaxed in r²SCAN", "program": "The DFT code for the ground state"}, "notes": ["The remaining notes are on the crystal's structure and ground state.", "r²SCAN can give a metal moments that are too large, or that the real one lacks, and can choose the wrong order."], "caution": "The crystal's structure or ground state is in some doubt; see the notes after the results.", "structure": {"cell": {"a": 8.443, "c": 5.105}, "sites": [["V", "6g", 0.5, 0, 0], ["V", "6h", 0.1565, 0.313, 0.25], ["Ga", "2a", 0, 0, 0], ["Ga", "2c", "1/3", "2/3", 0.25], ["Ga", "6h", 0.7964, 0.5928, 0.25]], "relaxed_in": "r²SCAN", "starting_structure": "a calculated one from the Materials Project"}, "ground_state": {"method": "r²SCAN", "program": "dft", "energy_above_hull_meV_per_atom": 32, "magnetic_order": "ferrimagnetic", "kind_of_order_is_decided_in_this_method": false}, "notes_on_the_results": {"notes": ["A strained cell's electrons did not reach self-consistency.", "The remaining notes are on the crystal's structure and ground state.", "The magnetic order is undecided, since the lowest states are too close to rank with confidence.", "In its magnetic order, a distortion shifts atoms by up to 0.01 Å, which is averaged out in the structure that is given."]}, "run_times": {"this_calculation": ["r²SCAN relaxation in a fixed cell for the elastic constants, 2 runs (22 atoms, 832 k-points, spin-polarised): 13 min (4 steps) and 16 min (5 steps) on 16 vCPUs (AMD EPYC).", "r²SCAN relaxation in a fixed cell for the elastic constants, with its SCF unconverged, 4 runs (22 atoms, 832 k-points, spin-polarised): 1.7 to 3.5 h each on 16 vCPUs (AMD EPYC), summing to 11 h.", "Together these used 181 vCPU-hours."]}}